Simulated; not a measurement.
{"material": "amorphous Ho₀.₆Hf₀.₄O₁.₇ on GaN", "family": "amorphous insulators on GaN and silicon carbide", "design": {"channel": "GaN", "host": "Ho", "guest": "Hf", "share": 0.4, "nitrogen": 0}, "what": "one periodic stack of amorphous Ho₀.₆Hf₀.₄O₁.₇ and GaN(0001), with two interfaces", "formula": "Ga120Hf16Ho24H18N120O77", "method": "Quenched from the melt with the learned potential PET-MAD, and partly relaxed in r²SCAN (our DFT code) with the channel's inner planes held. The barriers use this stack's line-up, HSE06 edges for the channel, and dielectric-dependent PBE0 edges for the vibrating glass. The channel is two mirrored halves, whose backs are capped with hydrogen and face each other across a gap.", "check_against_measurements": {"summary": "Barriers for holes were compared with 18 photoemission values from three groups, mostly of simple oxides on GaN. A change of insulator within one group's values was 0.63 eV off, against 1.03 eV for predicting no change, but among the metal oxides alone it was hardly better than predicting no change. Barriers for electrons failed the same check (1.6 eV off, no better than no change), and oxynitrides, the interface's own dipole and the other properties are unchecked.", "properties": {"barrier for holes": {"bar": "missed, with an error in a change of 0.63 eV, where 0.5 was allowed and predicting no change gives 1.03", "least_change_taken_as_resolved": "0.65 eV"}}, "failed": {"barrier for electrons": "an error in a change of 1.63 eV, against a bar of 0.50 and 1.60 for predicting no change"}}, "known_limit": "Against 12 measured cases on GaN and SiC, ten of this method's conduction edges were within about 0.8 eV, as often high as low. MgO's was about 3 eV too low, and that of an oxide of Al and Ti 1.5 eV too high. So a change in the barrier for electrons between insulators was no better than predicting none. Where our DFT code holds a lanthanide's 4f shell in the core, it uses pslibrary's PAW files with an added f projector. That projector was set by agreement with VASP, so a repeat in VASP isn't wholly independent.", "caveats": ["The learned potential treated Ho as Y. DFT has Ho with its 4f shell in the core, so the edges leave out any 4f levels.", "By our own rule, a cell is partly crystallised if its cations' strongest Bragg peak is over half a perfect crystal's. Glassy ones have 0.15 to 0.4 of it, and some lie between.", "The hybrid's gaps of these glasses can miss those of real films by about 2 eV either way. Silica's is 9.9 eV against a measured 8.9 (Afanas'ev and Stesmans, 2000), and MgO's barriers on GaN are 2.3 eV for holes and 0.1 for electrons, against a measured 1.2 and 2.8 (Supardan and colleagues, 2019)."], "quench_ps": 13.8, "partly_crystallised": false, "strongest_bragg_peak_of_the_cations": 0.378, "barriers_ev": {"electrons": 1.548, "holes": 1.312}, "r2scan_gap_at_one_k_point_ev": 2.226, "largest_force_left_ev_angstrom": 0.111, "structure_from_learned_potential": {"lattice_angstrom": [[9.567, 5.524, 0.0], [-9.567, 5.524, 0.0], [0.0, 0.0, 47.81]], "sites_fractional": [["Ga", 0.0027, 0.5053, 0.587], ["Ga", 0.168, 0.8352, 0.5888], ["Ga", 0.9901, 0.0014, 0.5882], ["Ga", 0.1699, 0.3332, 0.5858], ["Ga", 0.3326, 0.6701, 0.5867], ["Ga", 0.3298, 0.1605, 0.5875], ["Ga", 0.4994, 0.5007, 0.5878], ["Ga", 0.6619, 0.8257, 0.5881], ["Ga", 0.5127, 0.0011, 0.5849], ["Ga", 0.6657, 0.3343, 0.5846], ["Ga", 0.8369, 0.6654, 0.5911], ["Ga", 0.8341, 0.1669, 0.5786], ["N", 0.1668, 0.6697, 0.5733], ["N", 0.3394, 0.999, 0.5741], ["N", 0.1635, 0.1625, 0.5736], ["N", 0.3346, 0.5023, 0.5733], ["N", 0.5008, 0.8291, 0.5725], ["N", 0.4951, 0.3317, 0.5739], ["N", 0.6696, 0.6627, 0.5746], ["N", 0.8247, 0.9951, 0.572], ["N", 0.6704, 0.1718, 0.5709], ["N", 0.8345, 0.5022, 0.5733], ["N", 0.999, 0.8364, 0.5759], ["N", 0.0028, 0.3358, 0.5736], ["Ga", 0.1673, 0.6679, 0.5327], ["Ga", 0.3334, 0.9994, 0.5331], ["Ga", 0.1662, 0.1655, 0.5328], ["Ga", 0.3346, 0.5011, 0.5327], ["Ga", 0.5004, 0.8321, 0.5323], ["Ga", 0.4984, 0.3333, 0.5328], ["Ga", 0.6677, 0.6657, 0.5336], ["Ga", 0.8322, 0.9969, 0.5315], ["Ga", 0.6654, 0.1672, 0.5306], ["Ga", 0.8339, 0.5016, 0.5328], ["Ga", 0.9995, 0.833, 0.534], ["Ga", 0.0024, 0.336, 0.5318], ["N", 0.0, 0.5, 0.5191], ["N", 0.1667, 0.8333, 0.5191], ["N", 0.0, 0.0, 0.5191], ["N", 0.1667, 0.3333, 0.5191], ["N", 0.3333, 0.6667, 0.5191], ["N", 0.3333, 0.1667, 0.5191], ["N", 0.5, 0.5, 0.5191], ["N", 0.6667, 0.8333, 0.5191], ["N", 0.5, 0.0, 0.5191], ["N", 0.6667, 0.3333, 0.5191], ["N", 0.8333, 0.6667, 0.5191], ["N", 0.8333, 0.1667, 0.5191], ["Ga", 0.0, 0.5, 0.4782], ["Ga", 0.1667, 0.8333, 0.4782], ["Ga", 0.0, 0.0, 0.4782], ["Ga", 0.1667, 0.3333, 0.4782], ["Ga", 0.3333, 0.6667, 0.4782], ["Ga", 0.3333, 0.1667, 0.4782], ["Ga", 0.5, 0.5, 0.4782], ["Ga", 0.6667, 0.8333, 0.4782], ["Ga", 0.5, 0.0, 0.4782], ["Ga", 0.6667, 0.3333, 0.4782], ["Ga", 0.8333, 0.6667, 0.4782], ["Ga", 0.8333, 0.1667, 0.4782], ["N", 0.1667, 0.6667, 0.4648], ["N", 0.3333, 1.0, 0.4648], ["N", 0.1667, 0.1667, 0.4648], ["N", 0.3333, 0.5, 0.4648], ["N", 0.5, 0.8333, 0.4648], ["N", 0.5, 0.3333, 0.4648], ["N", 0.6667, 0.6667, 0.4648], ["N", 0.8333, 1.0, 0.4648], ["N", 0.6667, 0.1667, 0.4648], ["N", 0.8333, 0.5, 0.4648], ["N", 0.0, 0.8333, 0.4648], ["N", 1.0, 0.3333, 0.4648], ["Ga", 0.1667, 0.6667, 0.4239], ["Ga", 0.3333, 1.0, 0.4239], ["Ga", 0.1667, 0.1667, 0.4239], ["Ga", 0.3333, 0.5, 0.4239], ["Ga", 0.5, 0.8333, 0.4239], ["Ga", 0.5, 0.3333, 0.4239], ["Ga", 0.6667, 0.6667, 0.4239], ["Ga", 0.8333, 1.0, 0.4239], ["Ga", 0.6667, 0.1667, 0.4239], ["Ga", 0.8333, 0.5, 0.4239], ["Ga", 0.0, 0.8333, 0.4239], ["Ga", 1.0, 0.3333, 0.4239], ["N", 0.0, 0.5, 0.4105], ["N", 0.1667, 0.8333, 0.4105], ["N", 0.0, 0.0, 0.4105], ["N", 0.1667, 0.3333, 0.4105], ["N", 0.3333, 0.6667, 0.4105], ["N", 0.3333, 0.1667, 0.4105], ["N", 0.5, 0.5, 0.4105], ["N", 0.6667, 0.8333, 0.4105], ["N", 0.5, 0.0, 0.4105], ["N", 0.6667, 0.3333, 0.4105], ["N", 0.8333, 0.6667, 0.4105], ["N", 0.8333, 0.1667, 0.4105], ["Ga", 0.0, 0.5, 0.3696], ["Ga", 0.1667, 0.8333, 0.3696], ["Ga", 0.0, 0.0, 0.3696], ["Ga", 0.1667, 0.3333, 0.3696], ["Ga", 0.3333, 0.6667, 0.3696], ["Ga", 0.3333, 0.1667, 0.3696], ["Ga", 0.5, 0.5, 0.3696], ["Ga", 0.6667, 0.8333, 0.3696], ["Ga", 0.5, 0.0, 0.3696], ["Ga", 0.6667, 0.3333, 0.3696], ["Ga", 0.8333, 0.6667, 0.3696], ["Ga", 0.8333, 0.1667, 0.3696], ["N", 0.1667, 0.6667, 0.3562], ["N", 0.3333, 1.0, 0.3562], ["N", 0.1667, 0.1667, 0.3562], ["N", 0.3333, 0.5, 0.3562], ["N", 0.5, 0.8333, 0.3562], ["N", 0.5, 0.3333, 0.3562], ["N", 0.6667, 0.6667, 0.3562], ["N", 0.8333, 1.0, 0.3562], ["N", 0.6667, 0.1667, 0.3562], ["N", 0.8333, 0.5, 0.3562], ["N", 0.0, 0.8333, 0.3562], ["N", 1.0, 0.3333, 0.3562], ["H", 0.3333, 1.0, 0.3348], ["H", 0.1667, 0.1667, 0.3348], ["H", 0.3333, 0.5, 0.3348], ["H", 0.5, 0.8333, 0.3348], ["H", 0.6667, 0.6667, 0.3348], ["H", 0.6667, 0.1667, 0.3348], ["H", 0.8333, 0.5, 0.3348], ["H", 0.0, 0.8333, 0.3348], ["H", 1.0, 0.3333, 0.3348], ["Ga", 0.9978, 0.5002, 0.0016], ["Ga", 0.1641, 0.8367, 0.9998], ["Ga", 0.9921, 0.0014, 0.9976], ["Ga", 0.1653, 0.3339, 0.003], ["Ga", 0.3274, 0.6669, 0.0011], ["Ga", 0.3318, 0.1647, 0.9973], ["Ga", 0.4957, 0.5018, 0.0006], ["Ga", 0.6601, 0.8268, 1.0], ["Ga", 0.5053, 0.9993, 0.9958], ["Ga", 0.6643, 0.3311, 0.9984], ["Ga", 0.8369, 0.6705, 0.0008], ["Ga", 0.8324, 0.17, 0.003], ["N", 0.1625, 0.6691, 0.0139], ["N", 0.3368, 0.0004, 0.0112], ["N", 0.1637, 0.1632, 0.0124], ["N", 0.3315, 0.5029, 0.0144], ["N", 0.4966, 0.8326, 0.013], ["N", 0.4966, 0.3331, 0.0124], ["N", 0.6662, 0.665, 0.0136], ["N", 0.8263, 0.9973, 0.0133], ["N", 0.6628, 0.1664, 0.0133], ["N", 0.8303, 0.4991, 0.0132], ["N", 0.9999, 0.8397, 0.0133], ["N", 0.9998, 0.3359, 0.0153], ["Ga", 0.1663, 0.6674, 0.0545], ["Ga", 0.3349, 0.0005, 0.0529], ["Ga", 0.1665, 0.1648, 0.0537], ["Ga", 0.3338, 0.5009, 0.0549], ["Ga", 0.5001, 0.8345, 0.0538], ["Ga", 0.4994, 0.3328, 0.0535], ["Ga", 0.6667, 0.6666, 0.0543], ["Ga", 0.8329, 0.999, 0.0541], ["Ga", 0.6649, 0.1663, 0.054], ["Ga", 0.8322, 0.4993, 0.0541], ["Ga", 0.0004, 0.8347, 0.0541], ["Ga", 0.0001, 0.3339, 0.0554], ["N", 0.0, 0.5, 0.0677], ["N", 0.1667, 0.8333, 0.0677], ["N", 0.0, 0.0, 0.0677], ["N", 0.1667, 0.3333, 0.0677], ["N", 0.3333, 0.6667, 0.0677], ["N", 0.3333, 0.1667, 0.0677], ["N", 0.5, 0.5, 0.0677], ["N", 0.6667, 0.8333, 0.0677], ["N", 0.5, 0.0, 0.0677], ["N", 0.6667, 0.3333, 0.0677], ["N", 0.8333, 0.6667, 0.0677], ["N", 0.8333, 0.1667, 0.0677], ["Ga", 0.0, 0.5, 0.1086], ["Ga", 0.1667, 0.8333, 0.1086], ["Ga", 0.0, 0.0, 0.1086], ["Ga", 0.1667, 0.3333, 0.1086], ["Ga", 0.3333, 0.6667, 0.1086], ["Ga", 0.3333, 0.1667, 0.1086], ["Ga", 0.5, 0.5, 0.1086], ["Ga", 0.6667, 0.8333, 0.1086], ["Ga", 0.5, 0.0, 0.1086], ["Ga", 0.6667, 0.3333, 0.1086], ["Ga", 0.8333, 0.6667, 0.1086], ["Ga", 0.8333, 0.1667, 0.1086], ["N", 0.1667, 0.6667, 0.122], ["N", 0.3333, 1.0, 0.122], ["N", 0.1667, 0.1667, 0.122], ["N", 0.3333, 0.5, 0.122], ["N", 0.5, 0.8333, 0.122], ["N", 0.5, 0.3333, 0.122], ["N", 0.6667, 0.6667, 0.122], ["N", 0.8333, 1.0, 0.122], ["N", 0.6667, 0.1667, 0.122], ["N", 0.8333, 0.5, 0.122], ["N", 0.0, 0.8333, 0.122], ["N", 1.0, 0.3333, 0.122], ["Ga", 0.1667, 0.6667, 0.163], ["Ga", 0.3333, 1.0, 0.163], ["Ga", 0.1667, 0.1667, 0.163], ["Ga", 0.3333, 0.5, 0.163], ["Ga", 0.5, 0.8333, 0.163], ["Ga", 0.5, 0.3333, 0.163], ["Ga", 0.6667, 0.6667, 0.163], ["Ga", 0.8333, 1.0, 0.163], ["Ga", 0.6667, 0.1667, 0.163], ["Ga", 0.8333, 0.5, 0.163], ["Ga", 0.0, 0.8333, 0.163], ["Ga", 1.0, 0.3333, 0.163], ["N", 0.0, 0.5, 0.1764], ["N", 0.1667, 0.8333, 0.1764], ["N", 0.0, 0.0, 0.1764], ["N", 0.1667, 0.3333, 0.1764], ["N", 0.3333, 0.6667, 0.1764], ["N", 0.3333, 0.1667, 0.1764], ["N", 0.5, 0.5, 0.1764], ["N", 0.6667, 0.8333, 0.1764], ["N", 0.5, 0.0, 0.1764], ["N", 0.6667, 0.3333, 0.1764], ["N", 0.8333, 0.6667, 0.1764], ["N", 0.8333, 0.1667, 0.1764], ["Ga", 0.0, 0.5, 0.2173], ["Ga", 0.1667, 0.8333, 0.2173], ["Ga", 0.0, 0.0, 0.2173], ["Ga", 0.1667, 0.3333, 0.2173], ["Ga", 0.3333, 0.6667, 0.2173], ["Ga", 0.3333, 0.1667, 0.2173], ["Ga", 0.5, 0.5, 0.2173], ["Ga", 0.6667, 0.8333, 0.2173], ["Ga", 0.5, 0.0, 0.2173], ["Ga", 0.6667, 0.3333, 0.2173], ["Ga", 0.8333, 0.6667, 0.2173], ["Ga", 0.8333, 0.1667, 0.2173], ["N", 0.1667, 0.6667, 0.2307], ["N", 0.3333, 1.0, 0.2307], ["N", 0.1667, 0.1667, 0.2307], ["N", 0.3333, 0.5, 0.2307], ["N", 0.5, 0.8333, 0.2307], ["N", 0.5, 0.3333, 0.2307], ["N", 0.6667, 0.6667, 0.2307], ["N", 0.8333, 1.0, 0.2307], ["N", 0.6667, 0.1667, 0.2307], ["N", 0.8333, 0.5, 0.2307], ["N", 0.0, 0.8333, 0.2307], ["N", 1.0, 0.3333, 0.2307], ["H", 0.3333, 1.0, 0.252], ["H", 0.1667, 0.1667, 0.252], ["H", 0.3333, 0.5, 0.252], ["H", 0.5, 0.8333, 0.252], ["H", 0.6667, 0.6667, 0.252], ["H", 0.6667, 0.1667, 0.252], ["H", 0.8333, 0.5, 0.252], ["H", 0.0, 0.8333, 0.252], ["H", 1.0, 0.3333, 0.252], ["O", 0.3177, 0.2937, 0.6772], ["O", 0.4972, 0.3471, 0.9148], ["Ho", 0.6873, 0.6726, 0.6569], ["O", 0.606, 0.8577, 0.9073], ["Ho", 0.6655, 0.5158, 0.9417], ["O", 0.687, 0.4602, 0.6717], ["O", 0.9385, 0.7342, 0.8007], ["Hf", 0.0525, 0.8229, 0.7623], ["O", 0.8382, 0.2523, 0.6588], ["O", 0.7888, 0.2499, 0.8083], ["Ho", 0.2382, 0.5346, 0.88], ["O", 0.0373, 0.1855, 0.8048], ["O", 0.8739, 0.2041, 0.9112], ["O", 0.0742, 0.3454, 0.7327], ["Ho", 0.6276, 0.2964, 0.8174], ["O", 0.1281, 0.0056, 0.7898], ["O", 0.4605, 0.6095, 0.6789], ["O", 0.6242, 0.4678, 0.7901], ["O", 0.1667, 0.3455, 0.9645], ["Hf", 0.4685, 0.3292, 0.7614], ["Hf", 0.9251, 0.9248, 0.6999], ["O", 0.0002, 0.4698, 0.8512], ["O", 0.3078, 0.7345, 0.9106], ["Ho", 0.965, 0.8406, 0.9324], ["Ho", 0.1019, 0.6587, 0.8227], ["O", 0.8881, 0.1947, 0.8588], ["Hf", 0.0308, 0.9276, 0.8265], ["O", 0.6364, 0.8063, 0.9612], ["O", 0.1709, 0.4372, 0.6778], ["Ho", 0.7493, 0.0145, 0.6489], ["O", 0.0142, 0.5006, 0.9622], ["O", 0.8469, 0.6778, 0.9622], ["O", 0.97, 0.1304, 0.6859], ["O", 0.7424, 0.8645, 0.6818], ["Ho", 0.3257, 0.4411, 0.7125], ["O", 0.3103, 0.6756, 0.962], ["O", 0.9543, 0.9933, 0.9594], ["Hf", 0.3193, 0.5168, 0.6466], ["O", 0.0856, 0.4836, 0.7962], ["O", 0.8758, 0.7243, 0.6915], ["Ho", 0.0653, 0.7377, 0.6641], ["O", 0.8453, 0.6495, 0.63], ["O", 0.6584, 0.3205, 0.6228], ["O", 0.3146, 0.3346, 0.7833], ["Ho", 0.3215, 0.3387, 0.9362], ["O", 0.7873, 0.2917, 0.7147], ["Hf", 0.4677, 0.7146, 0.9339], ["O", 0.3367, 0.168, 0.9584], ["O", 0.7647, 0.5057, 0.8399], ["Ho", 0.2709, 0.2698, 0.8269], ["O", 0.5775, 0.984, 0.6778], ["Ho", 0.7838, 0.5151, 0.7141], ["Ho", 0.7126, 0.7922, 0.8774], ["Hf", 0.7286, 0.6277, 0.8181], ["O", 0.6978, 0.3209, 0.887], ["O", 0.9561, 0.5119, 0.6833], ["O", 0.2806, 0.2447, 0.7345], ["Ho", 0.4975, 0.1528, 0.9317], ["O", 0.5277, 0.9594, 0.7332], ["O", 0.1418, 0.8235, 0.9609], ["Hf", 0.0206, 0.1564, 0.8807], ["O", 0.7443, 0.6527, 0.904], ["O", 0.4862, 0.5167, 0.9616], ["O", 0.1024, 0.9715, 0.678], ["Ho", 0.7637, 0.0057, 0.9388], ["O", 0.2713, 0.7129, 0.854], ["O", 0.4896, 0.5009, 0.6279], ["O", 0.4676, 0.1739, 0.7872], ["O", 0.9533, 0.0436, 0.6236], ["Hf", 0.9751, 0.3232, 0.6939], ["O", 0.8563, 0.1954, 0.9649], ["Hf", 0.0128, 0.3347, 0.9417], ["O", 0.0873, 0.7665, 0.9075], ["Ho", 0.3962, 0.9628, 0.647], ["O", 0.3329, 0.6709, 0.6252], ["O", 0.1135, 0.0868, 0.854], ["O", 0.2001, 0.775, 0.7804], ["O", 0.4049, 0.5507, 0.9088], ["O", 0.5919, 0.6127, 0.8479], ["Hf", 0.1477, 0.675, 0.939], ["O", 0.5414, 0.0078, 0.9574], ["Hf", 0.2508, 0.848, 0.8812], ["O", 0.6757, 0.8135, 0.6258], ["Hf", 0.6, 0.1273, 0.7075], ["O", 0.3194, 0.1446, 0.6262], ["O", 0.5734, 0.0109, 0.6209], ["Ho", 0.4904, 0.3171, 0.6503], ["O", 0.8298, 0.8384, 0.8359], ["Ho", 0.393, 0.9817, 0.7638], ["O", 0.1912, 0.3434, 0.624], ["O", 0.9072, 0.9679, 0.9], ["Hf", 0.9754, 0.3112, 0.8211], ["Hf", 0.8797, 0.348, 0.8829], ["O", 0.1848, 0.8443, 0.6268], ["O", 0.484, 0.1758, 0.7335], ["Ho", 0.1254, 0.5585, 0.7538], ["Ho", 0.1325, 0.1552, 0.6499], ["O", 0.2188, 0.9354, 0.7373], ["O", 0.0474, 0.4849, 0.9096], ["O", 0.4617, 0.2952, 0.8439], ["O", 0.5648, 0.4674, 0.7303], ["Ho", 0.2923, 0.103, 0.7058], ["O", 0.1298, 0.8467, 0.8467], ["O", 0.9993, 0.5146, 0.625], ["O", 0.3205, 0.6226, 0.7323], ["O", 0.4683, 0.1422, 0.6779], ["Ho", 0.5929, 0.4412, 0.8751], ["Ho", 0.4413, 0.7842, 0.7014], ["O", 0.97, 0.9437, 0.7409], ["O", 0.6588, 0.3332, 0.96], ["O", 0.2791, 0.8094, 0.6802], ["O", 0.9699, 0.6329, 0.7435], ["Ho", 0.1024, 0.1754, 0.7633], ["Hf", 0.8293, 0.4235, 0.6476], ["O", 0.1727, 0.3548, 0.8529], ["O", 0.1386, 0.293, 0.9099], ["O", 0.3843, 0.0273, 0.8947]]}, "structure_after_r2scan": {"lattice_angstrom": [[9.567, 5.524, 0.0], [-9.567, 5.524, 0.0], [0.0, 0.0, 47.81]], "sites_fractional": [["Ga", 0.0032, 0.5044, 0.5869], ["Ga", 0.1692, 0.8346, 0.5892], ["Ga", 0.9909, 0.0011, 0.5884], ["Ga", 0.1709, 0.3326, 0.5861], ["Ga", 0.3335, 0.6696, 0.5866], ["Ga", 0.3306, 0.16, 0.5878], ["Ga", 0.5007, 0.5004, 0.5879], ["Ga", 0.6631, 0.8252, 0.5886], ["Ga", 0.5138, 0.0003, 0.5852], ["Ga", 0.6663, 0.3334, 0.5848], ["Ga", 0.8375, 0.6643, 0.5912], ["Ga", 0.8347, 0.1663, 0.5793], ["N", 0.1677, 0.6694, 0.5734], ["N", 0.3403, 0.9986, 0.5744], ["N", 0.1644, 0.1621, 0.5738], ["N", 0.3358, 0.5019, 0.5735], ["N", 0.5022, 0.8287, 0.5726], ["N", 0.4957, 0.3312, 0.5741], ["N", 0.6706, 0.6624, 0.5748], ["N", 0.8256, 0.9947, 0.5723], ["N", 0.671, 0.1712, 0.5711], ["N", 0.8349, 0.5012, 0.5734], ["N", 0.0002, 0.8358, 0.5761], ["N", 0.0037, 0.3349, 0.5737], ["Ga", 0.1674, 0.668, 0.5328], ["Ga", 0.3336, 0.9994, 0.5333], ["Ga", 0.1663, 0.1654, 0.533], ["Ga", 0.3347, 0.5011, 0.5328], ["Ga", 0.5006, 0.8321, 0.5324], ["Ga", 0.4984, 0.3333, 0.533], ["Ga", 0.6678, 0.6658, 0.5337], ["Ga", 0.8321, 0.9969, 0.5317], ["Ga", 0.6656, 0.1672, 0.5308], ["Ga", 0.8338, 0.5016, 0.5329], ["Ga", 0.9996, 0.8329, 0.5342], ["Ga", 0.0024, 0.3358, 0.532], ["N", 0.0, 0.5, 0.5191], ["N", 0.1667, 0.8333, 0.5191], ["N", 0.0, 0.0, 0.5191], ["N", 0.1667, 0.3333, 0.5191], ["N", 0.3333, 0.6667, 0.5191], ["N", 0.3333, 0.1667, 0.5191], ["N", 0.5, 0.5, 0.5191], ["N", 0.6667, 0.8333, 0.5191], ["N", 0.5, 0.0, 0.5191], ["N", 0.6667, 0.3333, 0.5191], ["N", 0.8333, 0.6667, 0.5191], ["N", 0.8333, 0.1667, 0.5191], ["Ga", 0.0, 0.5, 0.4782], ["Ga", 0.1667, 0.8333, 0.4782], ["Ga", 0.0, 0.0, 0.4782], ["Ga", 0.1667, 0.3333, 0.4782], ["Ga", 0.3333, 0.6667, 0.4782], ["Ga", 0.3333, 0.1667, 0.4782], ["Ga", 0.5, 0.5, 0.4782], ["Ga", 0.6667, 0.8333, 0.4782], ["Ga", 0.5, 0.0, 0.4782], ["Ga", 0.6667, 0.3333, 0.4782], ["Ga", 0.8333, 0.6667, 0.4782], ["Ga", 0.8333, 0.1667, 0.4782], ["N", 0.1667, 0.6667, 0.4648], ["N", 0.3333, 1.0, 0.4648], ["N", 0.1667, 0.1667, 0.4648], ["N", 0.3333, 0.5, 0.4648], ["N", 0.5, 0.8333, 0.4648], ["N", 0.5, 0.3333, 0.4648], ["N", 0.6667, 0.6667, 0.4648], ["N", 0.8333, 1.0, 0.4648], ["N", 0.6667, 0.1667, 0.4648], ["N", 0.8333, 0.5, 0.4648], ["N", 0.0, 0.8333, 0.4648], ["N", 1.0, 0.3333, 0.4648], ["Ga", 0.1667, 0.6667, 0.4239], ["Ga", 0.3333, 1.0, 0.4239], ["Ga", 0.1667, 0.1667, 0.4239], ["Ga", 0.3333, 0.5, 0.4239], ["Ga", 0.5, 0.8333, 0.4239], ["Ga", 0.5, 0.3333, 0.4239], ["Ga", 0.6667, 0.6667, 0.4239], ["Ga", 0.8333, 1.0, 0.4239], ["Ga", 0.6667, 0.1667, 0.4239], ["Ga", 0.8333, 0.5, 0.4239], ["Ga", 0.0, 0.8333, 0.4239], ["Ga", 1.0, 0.3333, 0.4239], ["N", 0.0, 0.5, 0.4105], ["N", 0.1667, 0.8333, 0.4105], ["N", 0.0, 0.0, 0.4105], ["N", 0.1667, 0.3333, 0.4105], ["N", 0.3333, 0.6667, 0.4105], ["N", 0.3333, 0.1667, 0.4105], ["N", 0.5, 0.5, 0.4105], ["N", 0.6667, 0.8333, 0.4105], ["N", 0.5, 0.0, 0.4105], ["N", 0.6667, 0.3333, 0.4105], ["N", 0.8333, 0.6667, 0.4105], ["N", 0.8333, 0.1667, 0.4105], ["Ga", 0.0, 0.5, 0.3696], ["Ga", 0.1667, 0.8333, 0.3696], ["Ga", 0.0, 0.0, 0.3696], ["Ga", 0.1667, 0.3333, 0.3696], ["Ga", 0.3333, 0.6667, 0.3696], ["Ga", 0.3333, 0.1667, 0.3696], ["Ga", 0.5, 0.5, 0.3696], ["Ga", 0.6667, 0.8333, 0.3696], ["Ga", 0.5, 0.0, 0.3696], ["Ga", 0.6667, 0.3333, 0.3696], ["Ga", 0.8333, 0.6667, 0.3696], ["Ga", 0.8333, 0.1667, 0.3696], ["N", 0.1667, 0.6667, 0.3562], ["N", 0.3333, 1.0, 0.3562], ["N", 0.1667, 0.1667, 0.3562], ["N", 0.3333, 0.5, 0.3562], ["N", 0.5, 0.8333, 0.3562], ["N", 0.5, 0.3333, 0.3562], ["N", 0.6667, 0.6667, 0.3562], ["N", 0.8333, 1.0, 0.3562], ["N", 0.6667, 0.1667, 0.3562], ["N", 0.8333, 0.5, 0.3562], ["N", 0.0, 0.8333, 0.3562], ["N", 1.0, 0.3333, 0.3562], ["H", 0.3333, 1.0, 0.3348], ["H", 0.1667, 0.1667, 0.3348], ["H", 0.3333, 0.5, 0.3348], ["H", 0.5, 0.8333, 0.3348], ["H", 0.6667, 0.6667, 0.3348], ["H", 0.6667, 0.1667, 0.3348], ["H", 0.8333, 0.5, 0.3348], ["H", 0.0, 0.8333, 0.3348], ["H", 1.0, 0.3333, 0.3348], ["Ga", 0.9994, 0.4999, 0.0013], ["Ga", 0.165, 0.8358, 0.9999], ["Ga", 0.9935, 0.9993, 0.9974], ["Ga", 0.1677, 0.3341, 0.003], ["Ga", 0.3306, 0.6674, 0.0014], ["Ga", 0.3328, 0.1651, 0.9978], ["Ga", 0.5005, 0.5031, 0.9997], ["Ga", 0.6624, 0.829, 0.0002], ["Ga", 0.5045, 0.9987, 0.9968], ["Ga", 0.665, 0.3301, 0.999], ["Ga", 0.837, 0.6692, 0.0003], ["Ga", 0.8335, 0.1689, 0.0023], ["N", 0.1645, 0.6684, 0.0138], ["N", 0.3363, 0.0002, 0.0117], ["N", 0.1642, 0.1626, 0.0124], ["N", 0.3352, 0.5029, 0.014], ["N", 0.4983, 0.8327, 0.0134], ["N", 0.4981, 0.3338, 0.0125], ["N", 0.6683, 0.6662, 0.0134], ["N", 0.8293, 0.998, 0.0132], ["N", 0.6652, 0.1659, 0.0135], ["N", 0.8322, 0.4989, 0.0131], ["N", 0.0003, 0.8379, 0.0132], ["N", 0.0012, 0.3356, 0.0149], ["Ga", 0.1664, 0.6673, 0.0545], ["Ga", 0.3346, 0.0004, 0.0531], ["Ga", 0.1663, 0.1646, 0.0536], ["Ga", 0.3345, 0.501, 0.0547], ["Ga", 0.5002, 0.8344, 0.054], ["Ga", 0.4995, 0.3332, 0.0535], ["Ga", 0.6669, 0.6666, 0.0542], ["Ga", 0.8332, 0.9992, 0.054], ["Ga", 0.6655, 0.1662, 0.054], ["Ga", 0.8326, 0.4995, 0.054], ["Ga", 0.0002, 0.8345, 0.0539], ["Ga", 1.0, 0.3338, 0.0552], ["N", 0.0, 0.5, 0.0677], ["N", 0.1667, 0.8333, 0.0677], ["N", 0.0, 0.0, 0.0677], ["N", 0.1667, 0.3333, 0.0677], ["N", 0.3333, 0.6667, 0.0677], ["N", 0.3333, 0.1667, 0.0677], ["N", 0.5, 0.5, 0.0677], ["N", 0.6667, 0.8333, 0.0677], ["N", 0.5, 0.0, 0.0677], ["N", 0.6667, 0.3333, 0.0677], ["N", 0.8333, 0.6667, 0.0677], ["N", 0.8333, 0.1667, 0.0677], ["Ga", 0.0, 0.5, 0.1086], ["Ga", 0.1667, 0.8333, 0.1086], ["Ga", 0.0, 0.0, 0.1086], ["Ga", 0.1667, 0.3333, 0.1086], ["Ga", 0.3333, 0.6667, 0.1086], ["Ga", 0.3333, 0.1667, 0.1086], ["Ga", 0.5, 0.5, 0.1086], ["Ga", 0.6667, 0.8333, 0.1086], ["Ga", 0.5, 0.0, 0.1086], ["Ga", 0.6667, 0.3333, 0.1086], ["Ga", 0.8333, 0.6667, 0.1086], ["Ga", 0.8333, 0.1667, 0.1086], ["N", 0.1667, 0.6667, 0.122], ["N", 0.3333, 1.0, 0.122], ["N", 0.1667, 0.1667, 0.122], ["N", 0.3333, 0.5, 0.122], ["N", 0.5, 0.8333, 0.122], ["N", 0.5, 0.3333, 0.122], ["N", 0.6667, 0.6667, 0.122], ["N", 0.8333, 1.0, 0.122], ["N", 0.6667, 0.1667, 0.122], ["N", 0.8333, 0.5, 0.122], ["N", 0.0, 0.8333, 0.122], ["N", 1.0, 0.3333, 0.122], ["Ga", 0.1667, 0.6667, 0.163], ["Ga", 0.3333, 1.0, 0.163], ["Ga", 0.1667, 0.1667, 0.163], ["Ga", 0.3333, 0.5, 0.163], ["Ga", 0.5, 0.8333, 0.163], ["Ga", 0.5, 0.3333, 0.163], ["Ga", 0.6667, 0.6667, 0.163], ["Ga", 0.8333, 1.0, 0.163], ["Ga", 0.6667, 0.1667, 0.163], ["Ga", 0.8333, 0.5, 0.163], ["Ga", 0.0, 0.8333, 0.163], ["Ga", 1.0, 0.3333, 0.163], ["N", 0.0, 0.5, 0.1764], ["N", 0.1667, 0.8333, 0.1764], ["N", 0.0, 0.0, 0.1764], ["N", 0.1667, 0.3333, 0.1764], ["N", 0.3333, 0.6667, 0.1764], ["N", 0.3333, 0.1667, 0.1764], ["N", 0.5, 0.5, 0.1764], ["N", 0.6667, 0.8333, 0.1764], ["N", 0.5, 0.0, 0.1764], ["N", 0.6667, 0.3333, 0.1764], ["N", 0.8333, 0.6667, 0.1764], ["N", 0.8333, 0.1667, 0.1764], ["Ga", 0.0, 0.5, 0.2173], ["Ga", 0.1667, 0.8333, 0.2173], ["Ga", 0.0, 0.0, 0.2173], ["Ga", 0.1667, 0.3333, 0.2173], ["Ga", 0.3333, 0.6667, 0.2173], ["Ga", 0.3333, 0.1667, 0.2173], ["Ga", 0.5, 0.5, 0.2173], ["Ga", 0.6667, 0.8333, 0.2173], ["Ga", 0.5, 0.0, 0.2173], ["Ga", 0.6667, 0.3333, 0.2173], ["Ga", 0.8333, 0.6667, 0.2173], ["Ga", 0.8333, 0.1667, 0.2173], ["N", 0.1667, 0.6667, 0.2307], ["N", 0.3333, 1.0, 0.2307], ["N", 0.1667, 0.1667, 0.2307], ["N", 0.3333, 0.5, 0.2307], ["N", 0.5, 0.8333, 0.2307], ["N", 0.5, 0.3333, 0.2307], ["N", 0.6667, 0.6667, 0.2307], ["N", 0.8333, 1.0, 0.2307], ["N", 0.6667, 0.1667, 0.2307], ["N", 0.8333, 0.5, 0.2307], ["N", 0.0, 0.8333, 0.2307], ["N", 1.0, 0.3333, 0.2307], ["H", 0.3333, 1.0, 0.252], ["H", 0.1667, 0.1667, 0.252], ["H", 0.3333, 0.5, 0.252], ["H", 0.5, 0.8333, 0.252], ["H", 0.6667, 0.6667, 0.252], ["H", 0.6667, 0.1667, 0.252], ["H", 0.8333, 0.5, 0.252], ["H", 0.0, 0.8333, 0.252], ["H", 1.0, 0.3333, 0.252], ["O", 0.3191, 0.2927, 0.6774], ["O", 0.4966, 0.3393, 0.9143], ["Ho", 0.6907, 0.6716, 0.6574], ["O", 0.6156, 0.8527, 0.9074], ["Ho", 0.6756, 0.5032, 0.9395], ["O", 0.6881, 0.4599, 0.6722], ["O", 0.9526, 0.7273, 0.802], ["Hf", 0.0619, 0.8238, 0.7625], ["O", 0.8351, 0.2507, 0.6589], ["O", 0.8004, 0.2579, 0.8077], ["Ho", 0.2487, 0.536, 0.8799], ["O", 0.0506, 0.197, 0.8043], ["O", 0.8825, 0.2066, 0.9102], ["O", 0.0845, 0.3535, 0.7312], ["Ho", 0.63, 0.2902, 0.8163], ["O", 0.1292, 0.0035, 0.7906], ["O", 0.4617, 0.6068, 0.6791], ["O", 0.6303, 0.4623, 0.7915], ["O", 0.1731, 0.3453, 0.9646], ["Hf", 0.4781, 0.3277, 0.7609], ["Hf", 0.93, 0.925, 0.6997], ["O", 0.0206, 0.4802, 0.8512], ["O", 0.3182, 0.7329, 0.9108], ["Ho", 0.9643, 0.8288, 0.9317], ["Ho", 0.1273, 0.6661, 0.8225], ["O", 0.8981, 0.2042, 0.8582], ["Hf", 0.039, 0.9189, 0.8275], ["O", 0.6417, 0.8141, 0.9616], ["O", 0.1726, 0.4371, 0.677], ["Ho", 0.7518, 0.0124, 0.6491], ["O", 0.0193, 0.4984, 0.9619], ["O", 0.845, 0.6694, 0.9618], ["O", 0.9736, 0.1306, 0.6852], ["O", 0.7451, 0.8637, 0.6821], ["Ho", 0.3126, 0.4383, 0.7117], ["O", 0.3174, 0.6728, 0.9622], ["O", 0.9567, 0.9828, 0.959], ["Hf", 0.3237, 0.5174, 0.6462], ["O", 0.1001, 0.491, 0.7957], ["O", 0.8816, 0.7252, 0.6909], ["Ho", 0.0717, 0.7399, 0.6646], ["O", 0.8442, 0.6455, 0.6301], ["O", 0.6581, 0.3209, 0.623], ["O", 0.3229, 0.325, 0.7844], ["Ho", 0.3297, 0.3412, 0.9361], ["O", 0.7925, 0.2922, 0.7149], ["Hf", 0.4767, 0.7121, 0.9341], ["O", 0.3394, 0.1701, 0.959], ["O", 0.7663, 0.4893, 0.841], ["Ho", 0.2755, 0.2629, 0.8276], ["O", 0.5796, 0.983, 0.677], ["Ho", 0.7943, 0.517, 0.714], ["Ho", 0.7204, 0.7865, 0.8778], ["Hf", 0.7406, 0.619, 0.8193], ["O", 0.7297, 0.3597, 0.8945], ["O", 0.9604, 0.5129, 0.6827], ["O", 0.2917, 0.2535, 0.7344], ["Ho", 0.495, 0.1474, 0.9337], ["O", 0.5363, 0.9605, 0.7319], ["O", 0.1415, 0.8171, 0.9613], ["Hf", 0.025, 0.1586, 0.8805], ["O", 0.7607, 0.6597, 0.9048], ["O", 0.501, 0.5183, 0.9603], ["O", 0.1091, 0.9727, 0.6784], ["Ho", 0.7813, 0.0014, 0.9371], ["O", 0.292, 0.7167, 0.8539], ["O", 0.4938, 0.5008, 0.6282], ["O", 0.4755, 0.1692, 0.7858], ["O", 0.9554, 0.0434, 0.624], ["Hf", 0.9766, 0.3235, 0.6931], ["O", 0.8622, 0.1876, 0.9642], ["Hf", 0.0188, 0.3321, 0.9417], ["O", 0.1007, 0.7693, 0.9078], ["Ho", 0.3998, 0.9635, 0.6473], ["O", 0.3378, 0.6721, 0.6252], ["O", 0.1137, 0.083, 0.8535], ["O", 0.2128, 0.7791, 0.7796], ["O", 0.4115, 0.5474, 0.9085], ["O", 0.6021, 0.6043, 0.8488], ["Hf", 0.1573, 0.6746, 0.9393], ["O", 0.529, 0.0036, 0.9588], ["Hf", 0.2666, 0.8482, 0.8818], ["O", 0.6783, 0.8125, 0.6263], ["Hf", 0.6054, 0.1287, 0.7064], ["O", 0.3205, 0.1453, 0.6266], ["O", 0.5759, 0.0105, 0.6212], ["Ho", 0.4922, 0.3175, 0.6506], ["O", 0.8392, 0.8287, 0.8372], ["Ho", 0.4024, 0.98, 0.7623], ["O", 0.1952, 0.3422, 0.6242], ["O", 0.911, 0.9679, 0.9002], ["Hf", 0.9858, 0.3189, 0.8206], ["Hf", 0.8943, 0.3602, 0.8832], ["O", 0.1882, 0.8436, 0.6273], ["O", 0.4887, 0.174, 0.7325], ["Ho", 0.1324, 0.5609, 0.7534], ["Ho", 0.1361, 0.1542, 0.6499], ["O", 0.2264, 0.9428, 0.7378], ["O", 0.0615, 0.4863, 0.9094], ["O", 0.4663, 0.2818, 0.8444], ["O", 0.5917, 0.47, 0.7323], ["Ho", 0.2981, 0.1084, 0.7058], ["O", 0.1465, 0.8478, 0.8475], ["O", 0.9998, 0.5113, 0.6247], ["O", 0.3265, 0.6267, 0.7319], ["O", 0.4696, 0.1417, 0.6774], ["Ho", 0.5946, 0.4312, 0.8749], ["Ho", 0.4488, 0.7845, 0.7007], ["O", 0.978, 0.9443, 0.7406], ["O", 0.6592, 0.3255, 0.9607], ["O", 0.2838, 0.8087, 0.6803], ["O", 0.9805, 0.6361, 0.7433], ["Ho", 0.115, 0.1714, 0.7644], ["Hf", 0.83, 0.4258, 0.6474], ["O", 0.1847, 0.3531, 0.8539], ["O", 0.1437, 0.2868, 0.9106], ["O", 0.4, 0.0266, 0.8953]]}, "definitions": "The barrier for holes is the channel's valence edge less the insulator's, and that for electrons is the insulator's conduction edge less the channel's. By our own rule, the glass's valence edge passes over one filled level for every 20 anions, which in oxides usually puts it 0.2 to 0.7 eV under the highest, and with nitrogen can put it further. Its conduction edge passes over up to as many empty levels that are spread over fewer than ten atoms.", "run_times": ["r²SCAN and HSE06 on the channel's crystal in our DFT code (4 atoms): 11 s on 16 vCPUs (Intel Xeon).", "melt, quench and vibrations of the glass with PET-MAD, 6 runs (100 atoms): 1,640 to 2,567 s each on 4 vCPUs (AMD EPYC).", "r²SCAN relaxation of the glass in our DFT code, 6 runs (100 atoms): 196 to 1,130 s each on 16 vCPUs (Intel Xeon).", "levels of the glass in our DFT code, once with HSE06 and twice with dielectric-dependent PBE0, 6 runs (100 atoms): 489 to 712 s each on 16 vCPUs (AMD EPYC, Intel Xeon).", "melt and quench of the insulator on the channel with PET-MAD, 10 runs (285 atoms): 786 to 1,831 s each on 16 vCPUs (AMD EPYC, Intel Xeon).", "r²SCAN relaxation of the stack in our DFT code, 10 runs (375 atoms): 547 to 1,899 s each on 16 vCPUs (AMD EPYC, Intel Xeon)."]}